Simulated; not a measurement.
{"formula": "TiCuZn", "space_group": "P-6m2", "property": "orbital make-up of the electronic states", "method": {"name": "r²SCAN, with Löwdin's projections of the states", "program": "our DFT code", "known_error": "In our tests on 61 crystals, our DFT code and VASP agreed within 0.05 eV on a centre and 1 point on a share nine times in ten, but another choice of orbitals often changes a share by 10 to 60% of itself, and typically moves a centre by 0.1 eV, or by 0.3 for an early metal's d and 0.7 for a metal's p."}, "notes": ["Our DFT code projects the states on free atoms' orbitals, made orthogonal by Löwdin's method, and our own script averages over energy, so counts and shares are approximate.", "A shell's centre is the mean energy of the middle 80% of its filled states, over all its element's atoms, and its marks are the means around their 10% and 90% points. Its count includes its share of the bonds, so a formally empty shell has one too.", "In our tests against measurement (in arXiv:1505.05245 and arXiv:2007.11150), r²SCAN put the d states of Zn and Cd 1.6 to 3.2 eV too high.", "Energies are from the Fermi level, and states are counted down to −12 eV, or −17 for Ti 3d and Zn 3d. A shell may have gaps between its marks, so its centre is a mean and needn't be a level. Weight in a distant band can pull a mark far out, and the centre too.", "Densities of states are of both spins, and are converged to about 5%, except beside narrow peaks and in dips. Those at the Fermi level are averaged over about 0.1 eV, so beside a steep edge they take in its tail.", "The rest of the states lies in shells that aren't named, such as most elements' outer s, or in no orbital, as between the atoms. Most metals' empty p shells aren't projected on, so their neighbours' counts and shares take in part of that weight."], "structure": {"cell": {"a": 4.269, "c": 2.619}, "sites": [["Ti", "1a", 0, 0, 0], ["Cu", "1d", "1/3", "2/3", 0.5], ["Zn", "1f", "2/3", "1/3", 0.5]], "relaxed_in": "r²SCAN", "starting_structure": "a calculated one from the Alexandria database"}, "values": {"filled_shells": {"Ti 3d": {"electrons_per_atom": 3.2, "centre_eV": -1.66, "lower_mark_eV": -4.8, "upper_mark_eV": -0.3}, "Cu 3d": {"electrons_per_atom": 9.7, "centre_eV": -3.48, "lower_mark_eV": -4.2, "upper_mark_eV": -2.6}, "Zn 3d": {"electrons_per_atom": 9.9, "centre_eV": -7.64, "lower_mark_eV": -7.9, "upper_mark_eV": -7.2}}, "states_at_the_fermi_level_per_eV_per_atom": 0.59, "mean_states_per_eV_per_atom_in_ranges_from_the_fermi_level": {"−1.5 to 0 eV": 0.67, "−0.3 to 0 eV": 0.61, "0 to 0.3 eV": 0.54, "0 to 1.5 eV": 0.88}, "shares_at_the_fermi_level_percent": {"Ti 3d": 64, "Cu 3d": 7, "Zn 3d": 1, "the rest": 29}, "states_at_the_fermi_level_per_eV_per_atom_of_its_element": {"Ti 3d": 1.13, "Cu 3d": 0.12, "Zn 3d": 0.016}}, "ground_state": {"method": "r²SCAN", "program": "our DFT code", "energy_above_hull_meV_per_atom": 53, "magnetic_order": "none"}, "notes_on_the_results": {"notes": ["Within 1.5 eV of the Fermi level the density of states, per eV and atom and averaged over about 0.1 eV, is highest (1.31) at +0.90 eV. Within 1.5 eV of the Fermi level it is lowest (0.47) at −0.40 eV."]}, "run_times": {"this_property": ["Our DFT code, r²SCAN single point with density of states (3 atoms, 1,300 k-points, 8,100-point k-mesh for the density of states): 26 s on 4 vCPUs (AMD EPYC)."]}}